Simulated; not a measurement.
{"material": "amorphous Sn₄₃In₂₈Zn₁₇Ga₁₂ oxide", "family": "amorphous oxide semiconductors", "design": {"base": "Sn", "second": "Zn", "second_percent": 17, "third": "In", "third_percent": 28, "fourth": "Ga", "fourth_percent": 12}, "nominal_atomic_percent": {"Ga": 4.56, "In": 10.65, "O": 61.98, "Sn": 16.35, "Zn": 6.46}, "method": "One cell of this glass, which learned potentials quenched from the melt and DFT then relaxed. One cell's values scatter about the glass's. Springs kept the hot anions from pairing. So fast a quench leaves more disorder than a real glass has, and the composition may really crystallise or unmix. VASP then calculated the cells in r²SCAN+rVV10 at one k-point, without spin. A cell counts as relaxed if no force is over 0.15 eV/Å. A learned potential proposes how the ions follow a strain or a field, and directions in which it slides are pinned. That can leave one cell's modulus a fifth too high. The moduli are Voigt's averages, an upper bound. Neighbours are counted within 1.32 times the cation's usual distance to its three nearest anions, and their means are over the cations. The mean bond length averages each kind of bond's median. The formation energy is from the elements' crystals and molecules, whose runs had their own cutoff and k-meshes, with no correction. The electrons' responses are plain r²SCAN's. ε∞ is from our DFT code, by perturbation theory on a 3×3×3 mesh, with the cells as VASP had relaxed them. The ions' part of κ is VASP's, with Born charges from a finite field at one k-point. The spectrum is VASP's, of independent electrons on a 3×3×3 mesh, with the empty bands raised by HSE06's shift. Tauc's line is fitted where α is 30,000 to 200,000 per cm, and no gap is given where it ends well below the cells' lowest transitions. The index is at 633 nm, from our DFT code's ε∞, with that spectrum's dispersion.", "check_against_measurements": {"summary": "Against measurements on dense films and bulk glasses of oxides and oxynitrides, this method's mean error, and its root-mean-square error in a change, were: density 1% low and 5% (45 cases); Young's modulus 18% low and 21% (29 cases); index 1% high and 3% (34 cases); dielectric constant κ 3% low and 37% (76 cases); Tauc gap 13% low and 23% (31 cases, and 1 with no value). Over amorphous materials of all sorts, they were 1% high and 2% for 50 bond lengths, and 1% high and 13% for 53 coordination numbers. No formation energy or thermal conductivity was compared. Those cases had ε∞ from VASP's finite field at one k-point, so the index and κ with our DFT code's ε∞ haven't been compared with measurements.", "properties": {"density": {"bar": "met", "least_change_taken_as_resolved": "12%"}, "Young's modulus": {"bar": "missed, with an error in a change of 21% (23% among films), against a bar of 11% and 64% for predicting no change", "least_change_taken_as_resolved": "26%"}, "refractive index": {"bar": "missed, with an error in a change of 4.1% among films, against a bar of 3.5% and 19% for predicting no change", "least_change_taken_as_resolved": "7%"}, "dielectric constant κ": {"bar": "missed, with an error in a change of 37% (45% among films), against a bar of 15% and 90% for predicting no change", "least_change_taken_as_resolved": "57%"}, "mean bond length": {"bar": "missed, with an error in a change of 2.7% among films, against a bar of 2% and 22% for predicting no change", "least_change_taken_as_resolved": "4%"}, "mean coordination number": {"bar": "missed, with an error in a change of 13% (15% among films), against a bar of 10% and 69% for predicting no change", "least_change_taken_as_resolved": "17%"}}}, "atoms_in_the_cell": {"Ga": 5, "In": 11, "O": 62, "Sn": 16, "Zn": 6}, "density_g_per_cm3": 6.485, "youngs_modulus_gpa": 121.653, "mean_coordination": 5.474, "mean_bond_length_angstrom": 2.078, "formation_energy_ev_per_atom": -1.757, "static_dielectric_constant": 18.314, "refractive_index": 2.141, "bulk_modulus_gpa": 115.088, "shear_modulus_gpa": 45.947, "electronic_dielectric_constant": 4.337, "hse06_gap_between_levels_at_gamma_ev": 2.238, "failures": [], "structure_from_the_learned_potential": {"cubic_cell_side_angstrom": 10.798, "positions_angstrom": {"Ga": [[9.586, 6.167, 6.622], [2.783, 0.457, 5.47], [3.025, 2.35, 10.359], [9.18, 3.657, 9.145], [9.339, 9.056, 5.741]], "In": [[8.002, 1.07, 9.917], [10.538, 0.957, 6.901], [2.846, 8.108, 5.584], [6.359, 9.396, 7.997], [7.284, 2.416, 2.329], [10.044, 6.487, 0.875], [1.143, 5.77, 9.122], [3.401, 5.326, 0.598], [3.474, 0.156, 2.51], [4.911, 2.758, 7.427], [10.053, 1.109, 3.371]], "O": [[6.876, 0.597, 0.965], [6.276, 9.915, 5.979], [10.225, 4.689, 10.275], [10.01, 7.725, 2.599], [3.741, 1.638, 8.75], [2.611, 6.451, 6.819], [6.863, 2.352, 6.289], [4.0, 1.198, 0.753], [7.709, 6.7, 6.207], [3.001, 9.793, 6.73], [5.467, 6.197, 0.655], [7.918, 8.769, 4.264], [0.294, 5.025, 2.234], [10.003, 2.152, 5.224], [3.934, 4.825, 2.728], [6.215, 0.476, 9.01], [6.585, 8.455, 1.87], [3.857, 3.93, 5.96], [10.389, 10.107, 4.438], [9.915, 7.352, 5.21], [0.756, 1.494, 1.857], [8.372, 8.983, 7.481], [7.465, 3.084, 9.613], [4.514, 7.969, 4.375], [9.364, 10.548, 1.819], [9.365, 2.928, 2.487], [1.931, 3.69, 0.368], [2.96, 7.093, 1.668], [4.424, 1.236, 5.994], [7.842, 0.897, 3.783], [3.711, 9.642, 9.512], [5.421, 7.601, 7.222], [10.738, 4.76, 6.063], [5.441, 4.699, 8.2], [7.365, 5.964, 9.635], [3.178, 6.66, 9.663], [0.956, 6.992, 10.754], [6.263, 8.876, 10.023], [1.592, 7.348, 4.132], [10.497, 6.919, 8.061], [6.539, 3.938, 1.347], [1.827, 4.103, 8.211], [4.317, 3.762, 10.404], [5.672, 2.611, 3.771], [9.796, 2.098, 10.625], [1.559, 1.056, 9.958], [10.67, 9.721, 7.003], [4.046, 9.369, 1.206], [1.841, 4.223, 4.318], [2.839, 1.613, 3.886], [1.265, 9.573, 1.371], [8.625, 4.723, 7.593], [2.365, 9.934, 4.067], [6.574, 6.416, 3.889], [1.159, 9.286, 9.374], [9.302, 2.265, 7.841], [8.161, 6.161, 1.708], [9.054, 7.978, 10.462], [5.508, 10.608, 3.325], [1.746, 1.24, 6.846], [9.606, 10.562, 9.627], [8.696, 4.681, 4.496]], "Sn": [[9.983, 8.749, 8.778], [6.251, 7.895, 5.322], [0.061, 3.333, 1.06], [8.565, 6.691, 3.706], [5.165, 10.543, 10.666], [2.448, 10.789, 8.433], [3.794, 3.341, 4.037], [6.154, 4.463, 10.248], [0.095, 0.235, 0.35], [2.488, 8.364, 10.795], [7.156, 7.393, 0.249], [6.084, 0.901, 4.965], [8.609, 3.35, 6.106], [0.697, 8.886, 3.252], [1.939, 4.617, 6.316], [7.469, 10.059, 2.561]], "Zn": [[4.161, 6.301, 8.037], [2.027, 5.838, 3.031], [10.566, 4.225, 4.02], [4.646, 7.951, 2.441], [5.908, 5.355, 2.475], [6.902, 5.961, 7.734]]}}, "structure_relaxed_by_dft": {"cubic_cell_side_angstrom": 10.782, "positions_angstrom": {"Ga": [[9.57, 6.141, 6.616], [2.783, 0.448, 5.448], [3.006, 2.371, 10.323], [9.177, 3.639, 9.143], [9.314, 9.033, 5.724]], "In": [[7.986, 1.069, 9.869], [10.521, 0.933, 6.878], [2.869, 8.051, 5.636], [6.312, 9.387, 7.968], [7.277, 2.414, 2.323], [10.042, 6.49, 0.863], [1.158, 5.785, 9.073], [3.382, 5.331, 0.617], [3.439, 0.168, 2.476], [4.953, 2.719, 7.433], [10.044, 1.1, 3.358]], "O": [[6.866, 0.597, 0.943], [6.271, 9.896, 5.945], [10.213, 4.703, 10.263], [10.024, 7.719, 2.587], [3.73, 1.635, 8.726], [2.566, 6.383, 6.863], [6.865, 2.328, 6.276], [3.984, 1.21, 0.734], [7.691, 6.739, 6.241], [2.982, 9.775, 6.72], [5.45, 6.205, 0.667], [7.912, 8.754, 4.236], [0.298, 5.031, 2.25], [9.994, 2.136, 5.209], [3.928, 4.832, 2.738], [6.189, 0.501, 8.962], [6.578, 8.434, 1.868], [3.875, 3.904, 5.973], [10.376, 10.087, 4.428], [9.895, 7.321, 5.192], [0.762, 1.501, 1.853], [8.351, 9.024, 7.467], [7.44, 3.078, 9.59], [4.493, 7.935, 4.364], [9.347, 10.537, 1.798], [9.357, 2.935, 2.488], [1.93, 3.698, 0.397], [2.918, 7.102, 1.684], [4.426, 1.216, 5.989], [7.835, 0.892, 3.777], [3.71, 9.639, 9.478], [5.338, 7.612, 7.175], [10.728, 4.71, 6.1], [5.437, 4.684, 8.186], [7.347, 5.962, 9.622], [3.19, 6.659, 9.662], [0.956, 7.002, 10.709], [6.266, 8.886, 9.999], [1.594, 7.327, 4.186], [10.466, 6.917, 8.051], [6.549, 3.944, 1.343], [1.819, 4.044, 8.256], [4.308, 3.771, 10.395], [5.668, 2.612, 3.761], [9.778, 2.12, 10.602], [1.542, 1.072, 9.933], [10.679, 9.681, 6.981], [4.046, 9.358, 1.185], [1.838, 4.187, 4.337], [2.844, 1.619, 3.87], [1.27, 9.575, 1.369], [8.598, 4.707, 7.591], [2.37, 9.919, 4.042], [6.578, 6.388, 3.906], [1.157, 9.288, 9.363], [9.288, 2.238, 7.83], [8.156, 6.161, 1.698], [9.035, 7.976, 10.438], [5.491, 10.59, 3.298], [1.739, 1.261, 6.814], [9.597, 10.559, 9.607], [8.69, 4.682, 4.515]], "Sn": [[9.966, 8.747, 8.761], [6.237, 7.884, 5.302], [0.057, 3.35, 1.062], [8.568, 6.682, 3.683], [5.153, 10.55, 10.632], [2.439, 0.004, 8.411], [3.796, 3.342, 4.04], [6.143, 4.46, 10.237], [0.096, 0.241, 0.345], [2.491, 8.363, 10.774], [7.143, 7.394, 0.241], [6.072, 0.89, 4.94], [8.605, 3.334, 6.102], [0.727, 8.861, 3.263], [1.942, 4.527, 6.348], [7.454, 10.046, 2.542]], "Zn": [[4.168, 6.276, 8.042], [2.019, 5.831, 3.064], [10.56, 4.193, 4.031], [4.627, 7.944, 2.435], [5.905, 5.355, 2.479], [6.89, 5.926, 7.718]]}}, "run_times": ["r²SCAN response to a field in our DFT code, 4 runs (97 to 100 atoms): 27 to 39 s each on one H100."]}